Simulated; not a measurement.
{"fragment": "SiHCH3", "formula": "SiCH4", "face": "W(110)", "about": "Part of a network of reactions for the thermal atomic layer deposition of W on itself. The slab was cut from the crystal at rev-vdW-DF2's lattice (a = 3.172 Å), and is 6.7 Å thick, with its lowest 50% of atoms held. In rev-vdW-DF2's tests of this slab with Cl, CO and an adatom, a finer k-mesh than the energies' moved an energy of adsorption by up to 0.04 eV (2.1%), a wider cell (where the site was the same) by 0.010 eV (0.5%), and more held layers by 0.02 eV (0.8%), where the percentages are of those energies' mean size.", "method": "Plane-wave PAW DFT. rev-vdW-DF2 made the structures and vibrations, from starts that learned potentials proposed, and r²SCAN+rVV10, optB88-vdW and RPBE are single points on those structures. optB88-vdW is close kin to rev-vdW-DF2, so their agreement shows little, and RPBE has no dispersion, so it binds large fragments too weakly. A star marks what is adsorbed. Each fragment is alone in its cell on a clean face, where a film that grows is crowded and rough. Energies are electronic, with no zero-point energy unless they say so. The slab is W64, with its lowest 32 atoms held, in a cell of 1.14 nm² by 25 Å, with a dipole correction. Its k-mesh is 3×3 for structures and 3×3 for energies, which are extrapolated from a Gaussian smearing of 0.2 eV. Each energy had a search for lower electronic states. rev-vdW-DF2's also tested for a magnet, and the other methods have spin only where it found one. Free molecules and solids were relaxed in rev-vdW-DF2 too, in cells and meshes of their own, and each method has one cutoff for them and the slab. Atoms count as bonded within 1.22 times the sum of their covalent radii plus 0.1 Å, and hollows of different stacking aren't told apart. Wavenumbers are with the slab held still, so by the reduced mass the stretch of a bond to one of its atoms is too low, by up to about half where that atom is much the lighter.", "search": "The learned potential PET-MAD relaxed 40 starts, which were made by docking it at random sites. It then tried 16 changes to the lowest. Another learned potential relaxed 96 more starts. DFT relaxed 3 of the proposed structures.", "known_errors": ["Against 9 binding energies of H, O and small molecules on Ru, Rh and Ir, derived from measurements, the mean absolute error was 0.33 eV (29% of the mean size) in rev-vdW-DF2, 0.49 (43%) in r²SCAN+rVV10, 0.33 (29%) in optB88-vdW and 0.29 (25%) in RPBE. In rev-vdW-DF2, all of them were too strong. RPBE's error is mostly that of NH₃ and two alkanes, which it binds too weakly or not at all. In rev-vdW-DF2, 7 differences between them of over 0.2 eV (0.61 on average) were 25% off, and 100% had the right sign. So rev-vdW-DF2 missed our pass mark (0.2 eV and 25%, with differences under 50% off and 85% right in sign). Trends between faces are barely tested. No measured case had a halogen, a precursor or a large ligand, or was on Mo or a compound.", "A random 75 early fragments were searched again, about three times as hard and from another seed. In rev-vdW-DF2 that found a state over 0.1 eV lower (3% of a mean formation energy) in 6 of them, by at most 0.8 eV. The larger ones among them had had about 50 to 65 starts on PET-MAD, where later ones have 112."], "first_starts_that_became_something_else_on_PET-MAD": {"SiCH3* + H*": 3}, "formation_energy_eV": {"reaction": "CH4(g) + SiH4(g) → SiHCH3* + 2 H2(g)", "rev-vdW-DF2": -1.85, "r²SCAN+rVV10": -2.14, "optB88-vdW": -1.68, "RPBE": -1.31, "range": "0.83 eV, 48% of their mean size (0.46 eV without RPBE)", "signs": "agree"}, "in_rev-vdW-DF2": {"bonded": "Si to 4 W; H to 1 W", "bonds_to_the_slab_Å": {"Si5–W(s)": [2.48, 2.49, 2.85, 2.92], "H6–W(s)": [1.82]}, "own_bonds_Å": {"C1–H2": 1.1, "C1–H3": 1.1, "C1–H4": 1.1, "C1–Si5": 1.88, "Si5–H6": 1.75}, "bader_charge_e": -0.33, "bader_charges_e": {"C1": -0.71, "H2": 0.03, "H3": 0.03, "H4": 0.03, "Si5": 0.79, "H6": -0.51}, "work_function_eV": {"clean": 5.02, "with_it": 4.6}, "d_band_centre_of_the_bonded_atoms_when_clean_eV": 0.0, "largest_move_of_a_slab_atom_Å": 0.07, "wavenumbers_cm-1": "35 98 112 124 242 281 326 704 730 758 954 1219 1393 1399 1625 2942 3023 3039", "poses_and_their_eV_above_it_on_the_structures_mesh": [["Si to 4 W; H to 1 W", 0.0], ["Si to 4 W; H to 1 W", 0.05]], "structure_Å": "C1 0.00 0.00 3.76; H2 0.65 0.82 4.09; H3 0.38 -0.95 4.16; H4 -1.01 0.17 4.16; Si5 -0.05 -0.07 1.88; H6 -1.13 -1.43 1.86; W(s) -1.04 -1.41 0.04; W(s) -1.90 1.24 0.06; W(s) 1.74 -1.34 0.06; W(s) 0.86 1.28 0.01"}, "doubts": ["Some of these results are doubtful; see the notes after them."], "notes_on_the_results": {"doubts": ["In DFT 1 of its 3 starts didn't stay whole, and the lowest of those became SiCH3* + H*, so this minimum may be a high and short-lived one, whose energy is no guide to how strongly the face binds it."]}, "run_times": ["a search for a fragment's poses with the learned potential PET-MAD (70 atoms): 109 s on 16 vCPUs (AMD EPYC).", "relaxations with a learned potential, and not DFT (70 atoms): 12 s on one shared H100.", "rev-vdW-DF2 relaxation of a slab, 4 runs (64 to 70 atoms): 78 to 714 s each on 16 vCPUs (AMD EPYC, Intel Xeon).", "rev-vdW-DF2 single point on a slab, with a search for lower electronic states, 3 runs (64 to 70 atoms): 122 to 454 s each on 16 vCPUs (AMD EPYC, Intel Xeon).", "r²SCAN+rVV10 single point on a slab, with a search for lower electronic states, 2 runs (64 to 70 atoms): 151 to 265 s each on 16 vCPUs (AMD EPYC, Intel Xeon).", "optB88-vdW single point on a slab, with a search for lower electronic states, 2 runs (64 to 70 atoms): 45 to 69 s each on 16 vCPUs (AMD EPYC).", "RPBE single point on a slab, with a search for lower electronic states, 2 runs (64 to 70 atoms): 29 to 50 s each on 16 vCPUs (AMD EPYC).", "rev-vdW-DF2 force constants of an adsorbate by finite differences in the DFT code (70 atoms): 1,827 s on 16 vCPUs (Intel Xeon)."]}